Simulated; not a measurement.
{"formula": "RbMg4Bi2Sb", "space_group": "P4/mmm", "property": "orbital make-up of the electronic states", "method": {"name": "r²SCAN+rVV10, with Löwdin's projections of the states", "program": "our DFT code", "known_error": "In our tests on 61 crystals, our DFT code and VASP agreed within 0.05 eV on a centre and 1 point on a share nine times in ten, but another choice of orbitals often changes a share by 10 to 60% of itself, and typically moves a centre by 0.1 eV, or by 0.3 for an early metal's d and 0.7 for a metal's p."}, "notes": ["Our DFT code projects the states on free atoms' orbitals, made orthogonal by Löwdin's method, and our own script averages over energy, so counts and shares are approximate.", "A shell's centre is the mean energy of the middle 80% of its filled states, over all its element's atoms, and its marks are the means around their 10% and 90% points. Its count includes its share of the bonds, so a formally empty shell has one too.", "Energies are from the valence-band top, and states are counted down to −17 eV. A shell may have gaps between its marks, so its centre is a mean and needn't be a level. Weight in a distant band can pull a mark far out, and the centre too.", "The shares of the highest filled and the lowest empty state are means over any states that are degenerate with them. Those within 0.3 eV can differ, since a flatter band nearby can outweigh that state.", "These states are calculated without spin–orbit coupling, which would split Bi 6p, Rb 4p and Sb 5p, and could mix or swap the make-up of the band edges.", "The remaining notes are on the crystal's structure and ground state.", "The ground state's two gaps alone don't show whether spin–orbit coupling has inverted the bands.", "Without spin–orbit coupling, the gap in r²SCAN+rVV10 of a compound of Pb, Bi or Po can be far wider than the real one, as it is in PbTe and Bi₂Te₃.", "With spin–orbit coupling a gap in r²SCAN+rVV10 is usually too narrow, unless the bands are inverted, so it needn't be nearer the real one than the gap without."], "caution": "Some of these results are doubtful; see the notes after them.", "values": {"filled_shells": {"Rb 4p": {"electrons_per_atom": 6.0, "centre_eV": -11.79, "lower_mark_eV": -11.9, "upper_mark_eV": -11.7}, "Bi 6s": {"electrons_per_atom": 1.9, "centre_eV": -10.12, "lower_mark_eV": -10.4, "upper_mark_eV": -8.0}, "Bi 6p": {"electrons_per_atom": 4.7, "centre_eV": -1.45, "lower_mark_eV": -3.1, "upper_mark_eV": -0.4}, "Sb 5s": {"electrons_per_atom": 1.8, "centre_eV": -9.56, "lower_mark_eV": -9.9, "upper_mark_eV": -6.7}, "Sb 5p": {"electrons_per_atom": 5.0, "centre_eV": -2.77, "lower_mark_eV": -4.2, "upper_mark_eV": -0.9}}, "shares_within_0.3_eV_of_the_valence_band_top_percent": {"Bi 6p": 76, "Sb 5p": 18, "Bi 6s": 1, "the rest": 6}, "shares_within_0.3_eV_of_the_conduction_band_bottom_percent": {"Bi 6p": 2, "Bi 6s": 1, "Sb 5s": 1, "the rest": 96}, "shares_of_the_highest_filled_state_percent": {"Bi 6p": 69, "Sb 5p": 26, "Bi 6s": 1, "the rest": 4}, "shares_of_the_lowest_empty_state_percent": {"Sb 5s": 1, "the rest": 99}}, "structure": {"cell": {"a": 4.735, "c": 11.234}, "sites": [["Rb", "1a", 0, 0, 0], ["Mg", "4i", 0, 0.5, 0.3381], ["Bi", "2h", 0.5, 0.5, 0.1915], ["Sb", "1b", 0, 0, 0.5]], "relaxed_in": "r²SCAN+rVV10", "starting_structure": "a calculated one from the Open Quantum Materials Database"}, "ground_state": {"method": "r²SCAN+rVV10", "program": "our DFT code", "energy_above_hull_meV_per_atom": 0, "magnetic_order": "none"}, "notes_on_the_results": {"notes": ["The highest energy at which Rb 4p holds most of the states is −11.70 eV, and the next band begins 0.95 eV above that.", "The rest of the states lies in shells that aren't named, such as most elements' outer s, or in no orbital, as between the atoms. At the conduction-band bottom it is so large that the named shells are a poor description. Most metals' empty p shells aren't projected on, so their neighbours' counts and shares take in part of that weight."]}, "run_times": {"this_property": ["Our DFT code, r²SCAN+rVV10 single point with density of states (8 atoms, 108 k-points, 720-point k-mesh for the density of states): 23 s on 16 vCPUs (Intel Xeon)."]}}